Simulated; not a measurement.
{"formula": "SrPd6SiAs3", "space_group": "P-6m2", "property": "plasma frequency and Fermi velocity", "method": {"name": "r²SCAN", "program": "The DFT code and BoltzTraP2 26.3.1", "known_error": "In our tests on 28 metals, its plasma frequencies missed the measured ones by 13% in the median and were mostly too high, most of all in the magnets Fe and FeSn, at 1.7 and 2.6 times the measured."}, "notes": ["BoltzTraP2 interpolated the bands from 252 irreducible k-points. The sums over the Fermi surface are at 300 K, without spin–orbit coupling. The plasma frequency is Drude's, unscreened. All electrons are taken to have one mean free path λ, which isn't calculated. Correlations that make electrons heavier are left out."], "values": {"plasma_frequency_eV": 3.25, "rms_fermi_velocity_1e5_m_per_s": 3.42, "resistivity_times_mean_free_path_1e-16_ohm_m2": 17.8, "lowest_plasma_frequency_eV": 3.18, "highest_plasma_frequency_eV": 3.38, "resistivity_times_mean_free_path_along_best_axis_1e-16_ohm_m2": 15.7, "resistivity_times_mean_free_path_along_worst_axis_1e-16_ohm_m2": 19.1}, "structure": {"cell": {"a": 7.35, "c": 3.948}, "sites": [["Sr", "1a", 0, 0, 0], ["Pd", "3j", 0.5319, 0.4681, 0], ["Pd", "3k", 0.2055, 0.7945, 0.5], ["Si", "1c", "1/3", "2/3", 0], ["As", "3k", 0.8117, 0.1883, 0.5]], "relaxed_in": "r²SCAN", "starting_structure": "a calculated one from the Open Quantum Materials Database"}, "ground_state": {"method": "r²SCAN", "program": "dft", "energy_above_hull_meV_per_atom": 62, "magnetic_order": "none"}, "notes_on_the_results": {"notes": ["The plasma frequency is 3.18 eV in the ab plane and 3.38 along c, with a root mean square of 3.25. On their own k-mesh, these sums have 0.58 states per eV and atom at the Fermi level.", "The resistivity times λ is 19.1 × 10⁻¹⁶ Ω m² in the ab plane and 15.7 along c, with a harmonic mean of 17.8."]}, "run_times": {"this_property": ["r²SCAN single point with band energies (11 atoms, 270 k-points, bands at 56 k-points): 30 s on 4 vCPUs (AMD EPYC).", "r²SCAN single point with band energies, 4 runs (11 atoms, 270 k-points): from 15 s (bands at 108 k-points) to 40 s (bands at 320 k-points) on 16 vCPUs (AMD EPYC), summing to 1.9 min.", "BoltzTraP2, band interpolation and Boltzmann transport, 3 runs (11 atoms, 5 bands): from 4 s (56 irreducible k-points) to 5 s (252 irreducible k-points) on 4 vCPUs (AMD EPYC), summing to 14 s.", "Together these used 33 vCPU-minutes."]}}